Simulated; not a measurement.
{"formula": "Y3Ag2Al7", "space_group": "R-3m", "property": "vacancy", "of": {"defect": "Ag vacancy", "charge": 0}, "method": {"name": "r²SCAN supercell, relaxed in a fixed cell", "program": "dft", "known_error": "In 25 pure metals the vacancy's energy was 0.3 eV from the measured one on average and up to 1.1 eV off; no alloy or metallic compound was checked, and of magnetic compounds only two oxides, whose O vacancies were 0.3 and 0.9 eV too high."}, "notes": ["It is in a supercell of 48 atoms that repeats every 10.8 Å.", "In the compound the chemical potential of Ag is at most its element's, and wherever it is lower, the vacancy costs less by as much."], "caution": "Some of these results are doubtful; see the notes after them.", "structure": {"cell": {"a": 5.536, "c": 26.249}, "sites": [["Y", "3a", 0, 0, 0], ["Y", "6c", 0, 0, 0.1423], ["Ag", "6c", 0, 0, 0.3356], ["Al", "3b", 0, 0, 0.5], ["Al", "18h", 0.1631, 0.8369, 0.2501]], "relaxed_in": "r²SCAN", "starting_structure": "a calculated one from the Materials Cloud three-dimensional crystals database, as copied in the data set Massive Atomic Diversity"}, "values": {"formation_energy_with_its_atom_put_in_its_element_eV": 0.97, "the_same_with_no_atom_moved_eV": 1.11, "element_as": "fcc Ag (space group Fm-3m)", "change_of_net_moment_muB": 0.0}, "ground_state": {"method": "r²SCAN", "program": "dft", "energy_above_hull_meV_per_atom": 0, "magnetic_order": "none"}, "notes_on_the_results": {"notes": ["The energy with no atom moved is rough, since it adds the gain by relaxing as found on the relaxation's coarser k-points.", "Relaxing moves the nearest atoms: 6 Al by 0.08 Å inwards on average; 3 Y by 0.05 Å inwards; 3 Ag by 0.02 Å outwards.", "The final run's finer k-points raised the vacancy's energy by 0.09 eV, which is included. A learned potential (PET-OMat) gave DFT its first guess, and found no other low minimum by pushing the atoms around this vacancy."]}, "run_times": {"this_property": ["The learned potential PET-OMat, relaxations of a supercell with a vacancy (47 atoms, 1 defect position): 25 s on 16 vCPUs (AMD EPYC).", "r²SCAN relaxation in a fixed cell, 2 runs (16 k-points, 4 steps): 16 s (47 atoms) and 20 s (48 atoms) on 16 vCPUs (AMD EPYC).", "r²SCAN single point, 4 runs: from 12 s (12 atoms, 784 k-points) to 58 s (47 atoms, 196 k-points) on 16 vCPUs (AMD EPYC), summing to 2.1 min.", "r²SCAN single point, 2 runs: 7 s (12 atoms, 64 k-points) and 31 s (47 atoms, 16 k-points) on 4 vCPUs (AMD EPYC).", "Together these used 52 vCPU-minutes.", "Its runs, timed or not, include those on the perfect crystal, but not any shared ones behind its element's energy."]}}